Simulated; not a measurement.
{"formula": "CaZn(AsO4)F", "space_group": "C2/c", "property": "Seebeck coefficient against doping and temperature", "of": {"carriers": "holes"}, "method": {"name": "Boltzmann equation at a constant relaxation time, on HSE06's bands with spin–orbit coupling, as our own script fitted them to its levels and r²SCAN's", "program": "The DFT code and BoltzTraP2 26.3.1", "known_error": "In our only tests with gaps over 1 eV in r²SCAN, on three oxides and TiCoSb, whose gaps reach 2.2 eV, it fell short of all 14 measured coefficients, typically by a third."}, "notes": ["BoltzTraP2 interpolated the bands from 274 k-points that symmetry leaves distinct, and misses further points near the edges by about 1 meV.", "Each mass is that of one parabolic band with as many holes and the same conductivity or Seebeck coefficient.", "The values without an axis are for grains of all orientations side by side. In so low a symmetry the axes are the conductivity's principal ones, which are found anew at each doping and temperature.", "While one sign of carrier conducts, the coefficient depends on how the relaxation time changes with energy, and not on its length. The second set of values has scattering in proportion to the density of states, which in doped crystals missed measurements by more, nearly always falling short, and sometimes had the wrong sign.", "Doping only moves the Fermi level in the static crystal's bands, which is crude at 10²¹ per cm³. Phonon drag and polarons are left out, and whether the crystal can be so doped or so heated isn't calculated.", "The remaining notes are on the crystal's structure and ground state.", "The gap in r²SCAN is typically 20 to 30% too narrow, by our tests."], "caution": "Some of these results are doubtful; see the notes after them.", "values": {"net_doping_per_cm3": [1e+18, 1e+19, 1e+20, 1e+21], "seebeck_coefficient_microvolt_per_K": {"300 K": [703, 505, 310, 136], "600 K": [782, 584, 386, 192], "900 K": [816, 618, 420, 222]}, "seebeck_coefficient_with_scattering_by_density_of_states_microvolt_per_K": {"300 K": [634, 436, 244, 100], "600 K": [740, 542, 345, 162], "900 K": [784, 585, 387, 193]}, "seebeck_coefficient_by_axis_microvolt_per_K": {"best conducting": {"300 K": [714, 516, 321, 145], "600 K": [785, 587, 389, 191], "900 K": [812, 613, 415, 215]}, "second": {"300 K": [683, 485, 290, 122], "600 K": [779, 581, 384, 196], "900 K": [826, 628, 430, 235]}, "third": {"300 K": [682, 484, 288, 111], "600 K": [773, 575, 378, 190], "900 K": [826, 628, 430, 238]}}, "conductivity_over_relaxation_time_1e18_per_ohm_m_s": {"300 K": [0.0097, 0.097, 0.96, 8.6], "600 K": [0.008, 0.08, 0.79, 7.5], "900 K": [0.0067, 0.067, 0.66, 6.3]}, "conductivity_over_relaxation_time_by_axis_1e18_per_ohm_m_s": {"best conducting": {"300 K": [0.019, 0.19, 1.9, 18], "600 K": [0.016, 0.16, 1.6, 16], "900 K": [0.014, 0.14, 1.4, 13]}, "second": {"300 K": [0.0058, 0.058, 0.56, 4.4], "600 K": [0.0042, 0.042, 0.42, 3.8], "900 K": [0.0036, 0.036, 0.36, 3.4]}, "third": {"300 K": [0.0048, 0.048, 0.47, 3.7], "600 K": [0.0034, 0.034, 0.33, 3.0], "900 K": [0.0028, 0.028, 0.28, 2.7]}}, "fermi_level_below_the_valence_band_top_eV": {"300 K": [-0.15, -0.09, -0.02, 0.06], "600 K": [-0.35, -0.23, -0.11, 0.02], "900 K": [-0.58, -0.4, -0.22, -0.03]}, "conductivity_mass_in_electron_masses": {"300 K": [2.9, 2.9, 2.9, 3.3], "600 K": [3.5, 3.5, 3.5, 3.8], "900 K": [4.2, 4.2, 4.2, 4.5]}, "seebeck_mass_in_electron_masses": {"300 K": [5.1, 5.1, 5.1, 5.3], "600 K": [4.7, 4.7, 4.7, 4.5], "900 K": [4.1, 4.1, 4.0, 3.9]}, "highest_power_factor_over_relaxation_time_1e10_W_per_m_K2_s": {"300 K": 16, "600 K": 28, "900 K": 31}, "doping_at_that_power_factor_per_cm3": {"300 K": 8e+20, "600 K": 1e+21, "900 K": 1e+21}, "seebeck_coefficient_at_that_power_factor_microvolt_per_K": {"300 K": 149, "600 K": 192, "900 K": 222}, "gap_of_these_bands_eV": 5.33}, "structure": {"cell": {"a": 6.704, "b": 9.008, "c": 7.139, "beta": 113.96}, "sites": [["Ca", "4e", 0, 0.3359, 0.25], ["Zn", "4a", 0, 0, 0], ["As", "4e", 0, 0.6801, 0.25], ["O", "8f", 0.1165, 0.2155, 0.6241], ["O", "8f", 0.1771, 0.4369, 0.9255], ["F", "4e", 0, 0.0888, 0.25]], "relaxed_in": "r²SCAN", "starting_structure": "a calculated one from the Open Quantum Materials Database"}, "ground_state": {"method": "r²SCAN", "program": "dft", "energy_above_hull_meV_per_atom": 11, "magnetic_order": "none"}, "notes_on_the_results": {"notes": ["The bands are r²SCAN's, corrected by a fit to HSE06's own levels at 52 k-points. Near the edges the fit misses a point that is left out of it by about 10 meV, on average.", "The bands have a gap of 5.33 eV, against a gap of 4.01 eV in r²SCAN with spin–orbit coupling.", "Within 0.3 eV of their top, the valence bands have maxima at a point near k = (0.4, 0.01, −0.42) (2 valleys). Here k is in the reciprocal axes of the conventional cell. Valleys with a barrier of under 15 meV between them count as one.", "The highest power factor is sought among the dopings of 10¹⁷ to 10²¹ per cm³ that give the coefficient the carriers' own sign, and leave the Fermi level within 0.5 eV of the gap. At 600 and 900 K it is still rising at one of those limits."]}, "run_times": {"this_property": ["r²SCAN+SOC single point with band energies, 7 runs (16 atoms, 48 k-points): from 12 s (bands at 6 k-points) to 56 s (bands at 104 k-points) on 16 vCPUs (Intel Xeon), summing to 3.3 min.", "Gaussian-process model of a hybrid's correction to the bands, 4 runs: 2 to 3 s each on 4 vCPUs (AMD EPYC), summing to 11 s.", "HSE06+SOC single point with band energies, 3 runs (16 atoms, 3×3×3 k-mesh, light settings): from 66 s (bands at 12 k-points) to 3.8 min (bands at 18 k-points) on 16 vCPUs, summing to 6.9 min.", "BoltzTraP2, band interpolation and Boltzmann transport (16 atoms, 11 bands, 274 irreducible k-points): 7 s on 4 vCPUs (AMD EPYC).", "BoltzTraP2, band interpolation and search for valleys (16 atoms, 11 bands, 274 irreducible k-points): 3 s on 4 vCPUs (AMD EPYC).", "Together these used 2.7 vCPU-hours."]}}